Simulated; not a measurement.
{"formula": "Ni3Si2", "space_group": "Cmcm", "property": "electric field gradients and quadrupole couplings", "method": {"name": "r²SCAN", "program": "our DFT code", "known_error": "In our tests on 74 crystals, 83 quadrupole couplings of various elements lay typically 10% from the measured ones, and within 25% four times in five, though small ones can be far off."}, "notes": ["The gradients are for atoms at rest. Vzz is the tensor's principal value of largest size. A coupling is the size of eQVzz/h, for the isotope's tabulated quadrupole moment Q (Stone, IAEA, INDC(NDS)-0833, 2021). A site's number counts its element's sites in the structure's order."], "caution": "Some of these results are doubtful; see the notes after them.", "values": {"sites": {"Ni1": {"Vzz_1e21_V_per_m2": 6.21, "asymmetry": 0.42, "Vzz_axis": "at 45° to its shortest bond (to Si)", "isotope": "61Ni", "quadrupole_coupling_size_MHz": 24.3, "highest_NQR_line_MHz": 12.5}, "Ni2": {"Vzz_1e21_V_per_m2": 1.53, "asymmetry": 0.78, "Vzz_axis": "along a", "isotope": "61Ni", "quadrupole_coupling_size_MHz": 5.99, "highest_NQR_line_MHz": 3.28}, "Ni3": {"Vzz_1e21_V_per_m2": 0.9, "asymmetry": 0.16, "Vzz_axis": "at 57° to its shortest bond (to Si)", "isotope": "61Ni", "quadrupole_coupling_size_MHz": 3.53, "highest_NQR_line_MHz": 1.77}, "Ni4": {"Vzz_1e21_V_per_m2": -3.43, "asymmetry": 0.95, "Vzz_axis": "towards a neighbouring Ni", "isotope": "61Ni", "quadrupole_coupling_size_MHz": 13.4, "highest_NQR_line_MHz": 7.66}, "Ni5": {"Vzz_1e21_V_per_m2": 2.84, "asymmetry": 0.69, "Vzz_axis": "at 71° to its shortest bond (to Si)", "isotope": "61Ni", "quadrupole_coupling_size_MHz": 11.1, "highest_NQR_line_MHz": 6.0}, "Ni6": {"Vzz_1e21_V_per_m2": 2.98, "asymmetry": 0.96, "Vzz_axis": "at 32° to its shortest bond (to Si)", "isotope": "61Ni", "quadrupole_coupling_size_MHz": 11.7, "highest_NQR_line_MHz": 6.67}, "Si1": {"Vzz_1e21_V_per_m2": -3.91, "asymmetry": 0.36}, "Si2": {"Vzz_1e21_V_per_m2": -6.2, "asymmetry": 0.34}, "Si3": {"Vzz_1e21_V_per_m2": 3.02, "asymmetry": 0.82}, "Si4": {"Vzz_1e21_V_per_m2": 4.66, "asymmetry": 0.16}}}, "structure": {"cell": {"a": 12.102, "b": 10.698, "c": 6.871}, "sites": [["Ni", "4a", 0, 0, 0], ["Ni", "4c", 0, 0.3824, 0.25], ["Ni", "8f", 0, 0.2343, 0.562], ["Ni", "8g", 0.1812, 0.5033, 0.25], ["Ni", "8g", 0.1965, 0.7529, 0.25], ["Ni", "16h", 0.1723, 0.1183, 0.0603], ["Si", "4c", 0, 0.1553, 0.25], ["Si", "4c", 0, 0.5926, 0.25], ["Si", "8g", 0.1185, 0.9428, 0.25], ["Si", "16h", 0.152, 0.3409, 0.0425]], "relaxed_in": "r²SCAN", "starting_structure": "a calculated one from the Materials Project"}, "ground_state": {"method": "r²SCAN", "program": "our DFT code", "energy_above_hull_meV_per_atom": 3, "magnetic_order": "none"}, "notes_on_the_results": {"notes": ["By Löwdin's projections, Ni1's d orbitals hold 8.93 electrons, and dxy + dx²−y² − (dxz + dyz)/2 − dz² is +0.07, with z along the axis of Vzz; Ni4's d orbitals hold 8.90 electrons, and dxy + dx²−y² − (dxz + dyz)/2 − dz² is +0.04, with z along the axis of Vzz; Ni6's d orbitals hold 8.92 electrons, and dxy + dx²−y² − (dxz + dyz)/2 − dz² is +0.03, with z along the axis of Vzz. These counts move charge from anions to cations, so they compare only between sites with like neighbours, and to about 0.03 electron. A positive imbalance makes Vzz more positive, but uneven p orbitals, which aren't counted, often outweigh it.", "The gradient at Ni1, Ni2, Ni3, Ni4, Ni5 and Ni6 is less sure than the known error says. In our repeats of gradients over 0.3 × 10²¹ V/m² that passed our other checks, our DFT code's and VASP's sizes differed by over a quarter at 17 of 48 sites of Ni and 12 of 44 of Ir, against 4% of all others.", "At Si1, Si2, Si3 and Si4, a coarser mesh of k-points may change the gradient by up to a quarter, or by 0.04 × 10²¹ V/m² where it is small.", "Where the asymmetry is near 1, Vzz's sign and axis say little.", "The remaining notes are on the crystal's structure and ground state.", "Learned potentials relaxed some other structures of this formula and put them higher, and DFT didn't calculate them, so one may still be lower."]}, "run_times": {"this_property": ["Our DFT code, r²SCAN single point with electric field gradients, 2 runs (40 atoms): 37 s (120 k-points) and 81 s (250 k-points) on 16 vCPUs (AMD EPYC).", "Our DFT code, r²SCAN single point (40 atoms, 200 k-points): 59 s on 16 vCPUs (AMD EPYC).", "Together these used 47 vCPU-minutes."]}}